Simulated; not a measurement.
{"formula": "InGa3Sn3", "space_group": "P6_3/m", "property": "relaxed structure and formation energy", "method": {"name": "r²SCAN", "program": "dft", "known_error": "On alloys and other crystals with few anions or none in our tests, it missed measured formation enthalpies by 0.05 eV per atom and volumes by 1.5% on average. Its competing phases and elements may have used any of our builds. Put on one zero, their energies agreed within 0.13 meV per atom in nine of ten, but about one magnetic run in fifty ended in another state."}, "notes": ["DFT took every step of the relaxation. No distortion of lower symmetry was looked for, except any that an order of spins or orbitals brings, so the crystal may be unstable against one.", "The values with spin–orbit coupling rest on a further run, with no atom moved. All the others leave it out.", "The hull is built from a list of measured and predicted phases of these elements, in the same method. Most of those were relaxed by a learned potential and then loosely by DFT, which in a few left the potential's cell as it was.", "The states at the Fermi level are averaged over about 0.1 eV.", "The formation energy is relative to tetragonal In, α-Ga and grey Sn.", "Our list of phases has no other structure of this formula, so none was compared.", "r²SCAN puts grey tin, the reference for Sn, about 0.1 eV per atom too far below white tin, the metal (against the real difference in Mehl et al., arXiv:2010.07168). So a metal's formation energy can be about 0.1 eV too high for each Sn atom, as our fit to measured intermetallics also finds, with a wide scatter. That changes its energy above the hull only where elemental Sn is a competing phase."], "caution": "Some of these results are doubtful; see the notes after them.", "structure": {"cell": {"a": 8.777, "c": 4.942}, "sites": [["In", "2c", "1/3", "2/3", 0.25], ["Ga", "6h", 0.0318, 0.2028, 0.25], ["Sn", "6h", 0.4328, 0.3584, 0.25]], "relaxed_in": "r²SCAN", "before_relaxation": {"source": "a calculated one from the Alexandria database", "space_group": "P6_3/m", "cell": {"a": 8.596, "c": 5.27}, "sites": [["In", "2c", "1/3", "2/3", 0.25], ["Ga", "6h", 0.0404, 0.2158, 0.25], ["Sn", "6h", 0.4565, 0.3657, 0.25]]}}, "values": {"formation_energy_eV_per_atom": 0.196, "energy_above_hull_meV_per_atom": 196, "cohesive_energy_eV_per_atom": 2.76, "band_gap_eV": 0.0, "states_at_fermi_level_per_eV_per_atom": 0.48, "unenhanced_sommerfeld_coefficient_mJ_per_K2_per_mol_of_atoms": 1.13, "density_g_per_cm3": 6.85, "volume_Å3_per_atom": 23.55, "magnetic_order": "none", "formation_energy_with_spin_orbit_eV_per_atom": 0.198, "band_gap_with_spin_orbit_eV": 0.0, "states_at_fermi_level_with_spin_orbit_per_eV_per_atom": 0.48, "dimensions_of_bonding": 3, "is_polar": false, "nearest_neighbours_Å": {"Ga–Ga": 2.87, "Ga–Sn": 3.02, "In–Sn": 3.23}, "neighbours": {"In": "9 Sn (3 at 3.23 and 6 at 3.29 Å)", "Ga": "6 Ga (2 at 2.87 and 4 at 2.98 Å) and 4 Sn (1 at 3.02, 1 at 3.07 and 2 at 3.09 Å)", "Sn": "4 Ga (1 at 3.02, 1 at 3.07 and 2 at 3.09 Å), 3 In (1 at 3.23 and 2 at 3.29 Å) and 2 Sn at 3.28 Å"}, "shortest_distances_of_other_pairs_Å": {"In–Ga": 3.58}, "lowest_mixture_of_other_formulas": [{"formula": "Ga", "share_of_atoms": 0.429}, {"formula": "Sn", "share_of_atoms": 0.429}, {"formula": "In", "share_of_atoms": 0.143}], "energy_above_that_mixture_meV_per_atom": 196, "lower_form_from_a_second_start": {"space_group": "P6_3/m", "cell": {"a": 9.81, "c": 4.406}, "sites": [["In", "2c", "1/3", "2/3", 0.25], ["Ga", "6h", 0.1715, 0.1517, 0.25], ["Sn", "6h", 0.4764, 0.389, 0.25]]}}, "notes_on_the_results": {"notes": ["Started from a learned potential's guess instead, DFT relaxes the crystal into another form, with space group P6_3/m and 26.23 Å³ per atom, which is 51 meV per atom lower, and which the energy above the hull doesn't count.", "Neighbours in that form: In has 9 Sn (6 at 3.11 and 3 at 3.63 Å). Ga has 6 Ga (4 at 2.72 and 2 at 2.76 Å) and 1 Sn at 2.72 Å. Sn has 1 Ga at 2.72 Å, 2 Sn at 2.97 Å and 3 In (2 at 3.11 and 1 at 3.63 Å).", "The other values and the later notes are of the crystal, and not of that form.", "No lower state came from starting with parallel or opposed spins."]}, "run_times": {"relaxation_and_ground_state": ["The learned potential PET-MAD, first guess at the structure, which DFT may not use (14 atoms): 11 s on 4 vCPUs (AMD EPYC).", "r²SCAN single point, 6 runs (14 atoms): from 17 s (175 k-points, light settings) to 28 s (54 k-points, spin-polarised) on 4 vCPUs (Intel Xeon), summing to 2.2 min.", "r²SCAN single point, 9 runs: from 9 s (14 atoms, 175 k-points, spin-polarised, light settings) to 60 s (28 atoms, 144 k-points, spin-polarised, light settings) on 16 vCPUs (Intel Xeon), summing to 3.6 min.", "r²SCAN relaxation, 7 runs (14 atoms): from 9 s (144 k-points, 2 steps) to 47 s (324 k-points, 11 steps) on 16 vCPUs (Intel Xeon), summing to 2.6 min.", "r²SCAN single point with band energies (14 atoms, 200 k-points, bands at 108 k-points): 18 s on 16 vCPUs (Intel Xeon).", "r²SCAN single point with density of states (14 atoms, 96 k-points, 768-point k-mesh for the density of states): 18 s on 16 vCPUs (Intel Xeon).", "r²SCAN+SOC single point with density of states (14 atoms, 96 k-points, 768-point k-mesh for the density of states): 87 s on 16 vCPUs (Intel Xeon).", "Together these used 2.3 vCPU-hours."]}}